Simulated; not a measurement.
{"formula": "InGaO3", "space_group": "P6_3/mmc", "property": "an insulator's quasiparticle gap, as photoemission measures it", "method": {"name": "a repeat of G₀W₀, starting from the crystal as relaxed in r²SCAN", "program": "VASP 6.6.1", "settings": {"start": "r²SCAN"}, "as_run": ["G₀W₀ was repeated only on a coarser k-mesh and with the smaller bases, with no estimate of the repeat's own error. The corrections for finer meshes and for the largest basis are our DFT code's in both results, and are unchecked."], "by_quantity": ["band gap, least direct gap: G₀W₀ from r²SCAN"], "the_first_calculation_in_general": "One step of many-body perturbation theory corrects a starting functional's band edges for screened exchange and correlation. Excitons, phonons and spin–orbit coupling, which usually lower absorption edges, are left out. Started from r²SCAN it averaged 0.1 eV above 24 simple solids' measured gaps, and started from HSE06 0.3, scattering by 0.2. From r²SCAN, shallow filled d levels left gaps too narrow, by 1.4 eV in CuCl and 0.5 in ZnO, probably partly because our basis is incomplete. Our DFT code calculates the quasiparticle levels. Our own scripts extrapolate them in plane waves and k-points, interpolate the corrections onto the crystal's denser bands, and for heavy atoms may estimate spin–orbit coupling from its effect in r²SCAN."}, "caution": "Some of these results are doubtful; see the notes after them.", "values": {"band_gap_by_G₀W₀_from_r²SCAN_in_eV": 3.65, "least_direct_gap_by_G₀W₀_from_r²SCAN_in_eV": 3.94, "excess_of_the_least_direct_gap_over_the_band_gap_by_G₀W₀_from_r²SCAN_in_eV": 0.29}, "structure": {"cell": {"a": 3.321, "c": 12.045}, "sites": [["In", "2a", 0, 0, 0], ["Ga", "2c", "1/3", "2/3", 0.25], ["O", "2b", 0, 0, 0.25], ["O", "4f", "1/3", "2/3", 0.0875]], "relaxed_in": "r²SCAN", "starting_structure": "a measured one from the Crystallography Open Database"}, "notes_on_the_results": {"notes": ["VASP repeated G₀W₀ from r²SCAN on the ground state's structure, with its own PAW files, on 12 k-points. A band edge lies off that mesh, so the two codes are taken to differ there as they do on it. VASP also repeated the runs that extrapolate the basis, up to a cutoff of 165 eV in the screening, on a coarse mesh. The corrections for finer meshes and higher cutoffs are our DFT code's.", "Band gap by G₀W₀: 3.65 eV with VASP's runs in place of those of our DFT code, against 3.65 from our DFT code alone. The least direct gap is 3.94 eV, against 3.94.", "G₀W₀ was repeated only on a coarser k-mesh and with the smaller bases, with no estimate of the repeat's own error. The corrections for finer meshes and for the largest basis are our DFT code's in both results, and are unchecked."]}, "run_times": {"this_calculation": ["VASP, G₀W₀@r²SCAN quasiparticle energies with their ground state, 3 runs (10 atoms, 12 k-points): from 2.0 min (320 bands, 100 eV screening cutoff) to 3.8 min (608 bands, 165 eV screening cutoff) on 16 vCPUs (Intel Xeon), summing to 7.9 min."]}}